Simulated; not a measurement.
{"formula": "ZrNiP2", "space_group": "P4/nmm", "property": "plasma frequency and Fermi velocity", "method": {"name": "r²SCAN", "program": "The DFT code and BoltzTraP2 26.3.1", "known_error": "In our tests on 28 metals, its plasma frequencies missed the measured ones by 13% in the median and were mostly too high, most of all in the magnets Fe and FeSn, at 1.7 and 2.6 times the measured."}, "notes": ["BoltzTraP2 interpolated the bands from 168 irreducible k-points. The sums over the Fermi surface are at 300 K, without spin–orbit coupling. The plasma frequency is Drude's, unscreened. All electrons are taken to have one mean free path λ, which isn't calculated. Correlations that make electrons heavier are left out."], "values": {"plasma_frequency_eV": 3.73, "rms_fermi_velocity_1e5_m_per_s": 5.72, "resistivity_times_mean_free_path_1e-16_ohm_m2": 21.7, "lowest_plasma_frequency_eV": 2.13, "highest_plasma_frequency_eV": 4.32, "resistivity_times_mean_free_path_along_best_axis_1e-16_ohm_m2": 16.4, "resistivity_times_mean_free_path_along_worst_axis_1e-16_ohm_m2": 61.6}, "structure": {"origin_choice": 2, "cell": {"a": 3.597, "c": 8.942}, "sites": [["Zr", "2c", 0.25, 0.25, 0.2695], ["Ni", "2a", 0.75, 0.25, 0], ["P", "2b", 0.75, 0.25, 0.5], ["P", "2c", 0.25, 0.25, 0.8469]], "relaxed_in": "r²SCAN", "starting_structure": "a calculated one from the Materials Project"}, "ground_state": {"method": "r²SCAN", "program": "dft", "energy_above_hull_meV_per_atom": 25, "magnetic_order": "none"}, "notes_on_the_results": {"notes": ["The plasma frequency is 4.32 eV in the ab plane and 2.13 along c, with a root mean square of 3.73.", "The resistivity times λ is 16.4 × 10⁻¹⁶ Ω m² in the ab plane and 61.6 along c, with a harmonic mean of 21.7."]}, "run_times": {"this_property": ["r²SCAN single point with band energies, 2 runs (8 atoms, 384 k-points): 13 s (bands at 75 k-points) and 16 s (bands at 168 k-points) on 4 vCPUs (Intel Xeon).", "r²SCAN single point with band energies (8 atoms, 384 k-points, bands at 320 k-points): 5 s on 16 vCPUs (AMD EPYC).", "BoltzTraP2, band interpolation and Boltzmann transport, 2 runs (8 atoms, 5 bands): 6 s (75 irreducible k-points) and 6 s (168 irreducible k-points) on 4 vCPUs (AMD EPYC).", "Together these used 4.1 vCPU-minutes."]}}